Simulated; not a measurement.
{"formula": "SiC", "space_group": "P6_3mc", "property": "point defect", "of": {"defect": "interstitial C"}, "method": {"name": "HSE06 supercell at one k-point, with the atoms relaxed from where r²SCAN left them after a search in PBEsol, and corrected for its size, with r²SCAN's changes of energy in a larger supercell of 304 atoms", "program": "VASP 6.6.1, with our DFT code for the band gap and the permittivities, and pydefect 0.10.1 for the correction", "known_error": "This sort of defect wasn't checked systematically, but donors' levels deeper than 0.1 eV were 0.3 eV from measured ones on average, and anion vacancies' 0.5 eV; those tests had no larger supercell and no relaxation in the hybrid."}, "notes": ["Charges from +4 to −2 were calculated, in a supercell of 144 atoms whose images lie 9.2 Å apart. There, at one mean-value k-point, away from Γ, VASP relaxed 79 defect structures with PBEsol, and then, with r²SCAN, the best at each charge that the defect held. A relaxation stops, often at its first step in the second functional, once it is predicted to gain under 4 meV more in the first or 8 meV in the second, and that gain is counted. One that runs out of steps may have up to 50 meV left. The size correction (after Kumagai and Oba) uses a static permittivity of 9.8 to 10.1 by axis.", "Each charge's spin was chosen in PBEsol, at a k-point that splits degenerate levels, so a higher one may be the true one. Only its likeliest places were calculated, so a lower one may have been missed. Only the nearest neighbours are listed, so longer bonds may be left out.", "The remaining notes are on the crystal's structure and ground state.", "The gap in r²SCAN is typically 20 to 30% too narrow, by our tests."], "caution": "Some of these results are doubtful; see the notes after them.", "structure": {"cell": {"a": 3.079, "c": 20.137}, "sites": [["Si", "2a", 0, 0, 0], ["Si", "2b", "1/3", "2/3", 0.1249], ["Si", "2b", "1/3", "2/3", 0.3751], ["Si", "2b", "1/3", "2/3", 0.75], ["C", "2a", 0, 0, 0.0938], ["C", "2b", "1/3", "2/3", 0.2186], ["C", "2b", "1/3", "2/3", 0.4688], ["C", "2b", "1/3", "2/3", 0.844]], "relaxed_in": "r²SCAN", "starting_structure": "a measured one from the Crystallography Open Database"}, "values": {"host_band_gap_eV": 2.66, "stable_charges": null, "transition_levels": [{"charges": "+2/+1", "above_valence_band_eV": 1.0, "below_conduction_band_eV": 1.66}, {"charges": "+1/0", "above_valence_band_eV": null, "below_conduction_band_eV": null}, {"charges": "0/-1", "above_valence_band_eV": null, "below_conduction_band_eV": null}], "capture_of_a_carrier": {"charge_before": 2, "captures": "electron", "zero_phonon_line_eV": 1.66, "relaxation_energy_eV": 0.64, "mean_phonon_energy_meV": null, "huang_rhys_factor": null, "classical_barrier_to_nonradiative_capture_eV": null, "emission_peak_if_radiative_eV": 1.02, "emission_width_at_300_K_eV": 0.6}}, "ground_state": {"method": "r²SCAN", "program": "our DFT code", "energy_above_hull_meV_per_atom": 0, "magnetic_order": "none"}, "notes_on_the_results": {"notes": ["VASP then relaxed the perfect cell and seven of the defect's structures in HSE06, on the same lattice. The perfect cell's atoms hardly moved. The valence-band top is the perfect cell's highest level, moved by r²SCAN's step from its k-point to the true top, and the gap of 2.7 eV is HSE06's by our DFT code.", "The study in r²SCAN has these doubts. At a charge of 0 the search has probably missed a triplet, which lay about 0.4 eV lower in other runs of ours on this defect in SiC, so its spin, energy and levels aren't settled. That charge may be the lowest in mid-gap, so the energy there isn't settled. The hybrid started only from its structures, so a level beside a charge of 0 isn't settled here either.", "With r²SCAN, VASP also relaxed the states that are stable or nearly so in a larger supercell, of 304 atoms whose images lie 13.4 Å apart, and corrected them likewise. That changed their energies by −0.17 eV at +2, −0.03 eV at +1, −0.05 eV at 0 and 0.00 eV at −1. HSE06 wasn't run in that cell, and its energies at those charges are given the same changes. A still larger cell might move a level by up to as much again, either way.", "As the Fermi level rises through the gap, the defect's charge seems to go from +2 to +1, then 0, then −1. (+2/+1) lies 1.00 eV above the valence-band top and 1.66 eV below the conduction-band bottom. (+1/0) isn't settled, and came out 1.92 eV above the valence-band top and 0.73 eV below the conduction-band bottom. (0/−1) isn't settled, and came out 2.35 eV above the valence-band top and 0.31 eV below the conduction-band bottom.", "Counting from the valence-band top, the study from r²SCAN's energies, in the same gap, has (+2/+1) at 1.07 eV; (+1/0) at 2.05 eV; (0/−1) at 2.33 eV. Not all of that study's levels are settled.", "At a charge of +2, it has 1 C at 1.27 Å. At a charge of +1, with one unpaired electron and 48% of the atoms' spin on one C, it has 1 C at 1.31 Å. At a charge of 0, it has 1 C at 1.35 Å. At a charge of −1, with one unpaired electron and 57% of the atoms' spin on one C, it has 1 C at 1.42 Å.", "At a charge of −2 it can rearrange, but the best such structure that was found misses being stable by 0.38 eV where it comes nearest: it has 1 C at 1.46 Å and 1 Si at 1.70 Å.", "The defect's own relaxation in HSE06 gained 0.02 eV at +4, 0.01 eV at +3, 0.02 eV at +2, 0.01 eV at +1, 0.01 eV at 0, 0.01 eV at −1 and 0.01 eV at −2.", "At a charge of +2 the defect can capture an electron from the conduction-band bottom, which frees 1.66 eV. The atoms then rearrange, by 21.7 amu^½ Å in mass-weighted distance, and give 0.64 eV to phonons, so the emission peaks at 1.02 eV. Of that relaxation, 0.05 eV is the correction for the cell's size, mostly for the ions' polarisation beyond it. The motion and its forces are only those within the cell. An atom moves by 1.5 Å or more, so that distance is too long if a like site lies nearer. By the forces that set off that motion, the phonons' mean energy is 96 meV, and so the Huang–Rhys factor is 6.7. That makes the band 0.58 eV wide at half its height in the cold, and 0.60 eV at 300 K. The two states' parabolas cross 0.41 eV up, which is the classical barrier to capture without light. Any error in HSE06's gap passes into these energies. One pair of parabolas doesn't describe so long a move, so the phonons' energy, the Huang–Rhys factor and the barrier can't be trusted. In our one test, HSE06 put the emission of C in GaN 0.6 eV too low.", "HSE06 often makes so wide a gap too narrow, by a few tenths of an eV or, in the widest, by over 2 eV, so levels may lie further from one edge or both than is given, and one just inside the true gap may be missed.", "The remaining notes are on the crystal's structure and ground state.", "One structure of this formula that might lie lower, SiC (a second form in space group R3m, with 98 atoms in its primitive cell), went uncalculated, so the energy above the hull may be too low."]}, "run_times": {"this_property": ["Our DFT code, r²SCAN single point (16 atoms, 128 k-points): 8 s on 4 vCPUs (AMD EPYC).", "Our DFT code, HSE06 single point (16 atoms, 128 k-points): 29 s on 16 vCPUs (AMD EPYC).", "Our DFT code, r²SCAN single point with band energies (16 atoms, 200 k-points, bands at 4 k-points): 8 s on 4 vCPUs (AMD EPYC).", "Our DFT code, r²SCAN DFPT Γ-point phonons, permittivity and Born charges with their ground state (16 atoms, 128 k-points, further k-points of its own for the field's response): 30 s on 16 vCPUs (AMD EPYC).", "pydefect, finite-size charge corrections, 79 runs: 2 to 4 s each on 4 vCPUs, summing to 3.3 min.", "Its runs, timed or not, include those on the perfect crystal, and the semilocal search for the defect's structures."]}}